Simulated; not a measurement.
{"formula": "Er2Si2O7", "space_group": "C2/m", "property": "refractive index and optical absorption", "method": {"name": "r²SCAN by independent particles, moved to HSE06's gap, without excitons, local fields, phonons or spin–orbit coupling", "program": "our DFT code"}, "notes": ["The 4f electrons of Er are held in the core, so every transition from or to them is missing, and the real crystal can absorb light below these onsets.", "The onsets share the error of HSE06's gap. In our tests on 19 crystals other than halides to which it gave over 6 eV, HSE06 missed the measured gap, mostly an edge of absorption, by 0.65 eV on average, and was usually too narrow.", "The remaining notes are on the crystal's structure and ground state.", "Er is calculated as trivalent, with its 4f electrons held in the core, so their moment and levels are left out. Its PAW file is pslibrary's, regenerated with an added f projector that was set by agreement with VASP.", "The gap in r²SCAN is usually too narrow, but the 4f levels that are left out, above all Pr's and Tb's, can really lie inside a wide gap, and make the real one narrower still."], "structure": {"cell": {"a": 6.809, "b": 8.89, "c": 4.724, "beta": 101.92}, "sites": [["Er", "4g", 0, 0.3069, 0], ["Si", "4i", 0.2195, 0, 0.4122], ["O", "2c", 0, 0, 0.5], ["O", "4i", 0.3826, 0, 0.7155], ["O", "8j", 0.2366, 0.1505, 0.2209]], "relaxed_in": "r²SCAN", "starting_structure": "a calculated one from the Materials Project"}, "values": {"refractive_index_at_long_wavelengths": 1.71, "electronic_permittivity": 2.91, "refractive_index_at_589_nm": 1.72, "refractive_index_at_589_nm_by_polarisation": {"at 3° from c": 1.69, "along b": 1.73, "nearly perpendicular to the bc plane": 1.74}, "birefringence_at_long_wavelengths": 0.05, "birefringence_at_589_nm": 0.052, "abbe_number": 68, "onset_of_direct_absorption_at_1_per_μm_eV": 7.33, "onset_above_band_gap_eV": 0.74, "onset_of_direct_absorption_at_10_per_μm_eV": 7.92, "direct_absorption_at_589_nm_per_μm": 0, "efficiency_of_an_ideal_solar_cell_0.5_μm_thick_by_direct_absorption_percent": 0.0}, "ground_state": {"method": "r²SCAN", "program": "our DFT code", "energy_above_hull_meV_per_atom": 0, "magnetic_order_without_4f_moments": "none"}, "notes_on_the_results": {"notes": ["Every transition is moved up by 1.14 eV, which makes the least direct gap 6.59 eV, as in HSE06. That is also its band gap.", "The transition across r²SCAN's least direct gap, at Γ, is weak: its Kane energy 2|p|²/m is 0.49 eV, as a mean over polarisations. The first transition at that point whose mean Kane energy is 1 eV or more lies 1.00 eV higher.", "Direct absorption that is under 1 per μm, but can still matter in a thick piece, begins at the least direct gap of 6.59 eV.", "Some polarisation reaches 1 per μm at 6.71 eV, and at 7.67 eV all of them do, a spread of 0.96 eV. The first polarisation lies at 32° from a and the last perpendicular to the ab plane, 59° apart.", "Up to 14 eV, the mean ε₂, smoothed, has a peak of 4.1 at 12.0 eV."], "on_the_method": {"known_error": "We have no test with 4f electrons held in the core, and in our tests on 54 other crystals with direct gaps over 1.2 eV, it missed the refractive index measured below the gap by 3% on average."}}, "run_times": {"this_property": ["Our DFT code, HSE06 single point with band energies (11 atoms, 36 k-points, bands at 4 k-points): 33 s on 16 vCPUs (AMD EPYC).", "Our DFT code, r²SCAN single point with independent-particle optics, 2 runs (11 atoms, 120 k-points): 13 s (1 k-point for the optics, 31 empty bands) and 2.3 min (42 empty bands) on 4 vCPUs (AMD EPYC).", "Together these used 19 vCPU-minutes."]}}